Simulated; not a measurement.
{"formula": "Zr2Te4O11Cl2", "space_group": "P-1", "property": "electric field gradients and quadrupole couplings", "method": {"name": "r²SCAN+rVV10", "program": "dft", "known_error": "In our tests on 74 crystals, 83 quadrupole couplings of various elements lay typically 10% from the measured ones, and within 25% four times in five, though small ones can be far off."}, "notes": ["The gradients are for atoms at rest. Vzz is the tensor's principal value of largest size. A coupling is the size of eQVzz/h, for the isotope's tabulated quadrupole moment Q (Stone, IAEA, INDC(NDS)-0833, 2021). A site's number counts its element's sites in the structure's order.", "Spin–orbit coupling is left out, which can move the gradients at and beside Te. In our tests it moved some heavy elements' by next to nothing, and Bi's in Bi₂Se₃ by over half.", "The remaining notes are on the crystal's structure and ground state.", "The gap in r²SCAN+rVV10 is typically 20 to 30% too narrow, by our tests."], "caution": "Some of these results are doubtful; see the notes after them.", "values": {"sites": {"Zr1": {"Vzz_1e21_V_per_m2": 6.28, "asymmetry": 0.97, "isotope": "91Zr", "quadrupole_coupling_size_MHz": 26.7, "highest_NQR_line_MHz": 7.11}, "Zr2": {"Vzz_1e21_V_per_m2": 6.25, "asymmetry": 0.81, "isotope": "91Zr", "quadrupole_coupling_size_MHz": 26.6, "highest_NQR_line_MHz": 7.27}, "Te1": {"Vzz_1e21_V_per_m2": -54.0, "asymmetry": 0.48}, "Te2": {"Vzz_1e21_V_per_m2": -49.6, "asymmetry": 0.37}, "Te3": {"Vzz_1e21_V_per_m2": -50.1, "asymmetry": 0.38}, "Te4": {"Vzz_1e21_V_per_m2": -47.8, "asymmetry": 0.03}, "Cl1": {"Vzz_1e21_V_per_m2": 8.07, "asymmetry": 0.46, "Vzz_axis": "towards a neighbouring Te", "isotope": "35Cl", "quadrupole_coupling_size_MHz": 15.9, "highest_NQR_line_MHz": 8.25}, "Cl2": {"Vzz_1e21_V_per_m2": 7.45, "asymmetry": 0.43, "Vzz_axis": "towards a neighbouring Te", "isotope": "35Cl", "quadrupole_coupling_size_MHz": 14.7, "highest_NQR_line_MHz": 7.58}, "O1": {"Vzz_1e21_V_per_m2": 11.6, "asymmetry": 0.25, "isotope": "17O", "quadrupole_coupling_size_MHz": 7.19, "highest_NQR_line_MHz": 2.13}, "O2": {"Vzz_1e21_V_per_m2": 11.0, "asymmetry": 0.48, "isotope": "17O", "quadrupole_coupling_size_MHz": 6.78, "highest_NQR_line_MHz": 1.95}, "O3": {"Vzz_1e21_V_per_m2": 8.93, "asymmetry": 0.36, "isotope": "17O", "quadrupole_coupling_size_MHz": 5.53, "highest_NQR_line_MHz": 1.62}, "O4": {"Vzz_1e21_V_per_m2": 10.9, "asymmetry": 0.45, "isotope": "17O", "quadrupole_coupling_size_MHz": 6.75, "highest_NQR_line_MHz": 1.95}, "O5": {"Vzz_1e21_V_per_m2": 11.3, "asymmetry": 0.0, "isotope": "17O", "quadrupole_coupling_size_MHz": 7.0, "highest_NQR_line_MHz": 2.1}, "O6": {"Vzz_1e21_V_per_m2": 11.1, "asymmetry": 0.46, "isotope": "17O", "quadrupole_coupling_size_MHz": 6.86, "highest_NQR_line_MHz": 1.98}, "O7": {"Vzz_1e21_V_per_m2": 10.7, "asymmetry": 0.07, "isotope": "17O", "quadrupole_coupling_size_MHz": 6.64, "highest_NQR_line_MHz": 1.99}, "O8": {"Vzz_1e21_V_per_m2": 10.1, "asymmetry": 0.29, "isotope": "17O", "quadrupole_coupling_size_MHz": 6.28, "highest_NQR_line_MHz": 1.85}, "O9": {"Vzz_1e21_V_per_m2": 8.63, "asymmetry": 0.38, "isotope": "17O", "quadrupole_coupling_size_MHz": 5.34, "highest_NQR_line_MHz": 1.56}, "O10": {"Vzz_1e21_V_per_m2": 11.5, "asymmetry": 0.22, "isotope": "17O", "quadrupole_coupling_size_MHz": 7.1, "highest_NQR_line_MHz": 2.11}, "O11": {"Vzz_1e21_V_per_m2": 10.1, "asymmetry": 0.3, "isotope": "17O", "quadrupole_coupling_size_MHz": 6.23, "highest_NQR_line_MHz": 1.84}}}, "structure": {"cell": {"a": 7.81, "b": 9.304, "c": 10.255, "alpha": 110.14, "beta": 107.62, "gamma": 98.93}, "sites": [["Zr", "2i", 0.1136, 0.3889, 0.3808], ["Zr", "2i", 0.3753, 0.1099, 0.1091], ["Te", "2i", 0.0148, 0.2705, 1.0014], ["Te", "2i", 0.2194, 0.0282, 0.7363], ["Te", "2i", 0.2554, 0.5006, 0.7919], ["Te", "2i", 0.483, 0.771, 0.4692], ["Cl", "2i", 0.1031, 0.8816, 0.3716], ["Cl", "2i", 0.3672, 0.6078, 0.1083], ["O", "2i", 0.0704, 0.8272, 0.6773], ["O", "2i", 0.0691, 0.6055, 0.8316], ["O", "2i", 0.1089, 0.4905, 0.6], ["O", "2i", 0.1765, 0.1381, 0.9173], ["O", "2i", 0.1728, 0.9114, 0.0553], ["O", "2i", 0.1836, 0.2597, 0.1773], ["O", "2i", 0.2917, 0.5907, 0.4141], ["O", "2i", 0.3242, 0.3256, 0.5122], ["O", "2i", 0.415, 0.0116, 0.8923], ["O", "2i", 0.4419, 0.6762, 0.837], ["O", "2i", 0.4889, 0.1333, 0.3302]], "relaxed_in": "r²SCAN+rVV10", "starting_structure": "a measured one from the Crystallography Open Database"}, "ground_state": {"method": "r²SCAN+rVV10", "program": "dft", "energy_above_hull_meV_per_atom": 0, "magnetic_order": "none"}, "notes_on_the_results": {"notes": ["By Löwdin's projections, Cl1's p orbital along the axis of Vzz holds 1.76 electrons, and the two across it 1.92 each on average; Cl2's p orbital along the axis of Vzz holds 1.78 electrons, and the two across it 1.91 each on average. These counts move charge from anions to cations, so they compare only between sites with like neighbours, and to about 0.03 electron. In our tests an imbalance of under 0.2 electron followed the gradient poorly.", "Where the asymmetry is near 1, Vzz's sign and axis say little."]}, "run_times": {"this_property": ["r²SCAN+rVV10 single point with electric field gradients (38 atoms, 80 k-points): 40 s on 16 vCPUs (AMD EPYC).", "r²SCAN+rVV10 single point (38 atoms, 80 k-points): 61 s on 16 vCPUs (AMD EPYC).", "Together these used 27 vCPU-minutes."]}}